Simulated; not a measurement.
{"formula": "BaLa2FeN4", "space_group": "Cmcm", "property": "phonon spectrum", "method": {"name": "harmonic phonons by finite displacements in r²SCAN", "program": "Our DFT code for the forces and phonopy 4.13 for the interpolation, with our own scripts for the force constants and sums", "known_error": "In our tests of r²SCAN, 11 of 136 crystals with a measured structure had an imaginary mode, and in 7 crystals whose lowest mode was at 20i to 73i cm⁻¹, VASP's lay within 9 cm⁻¹ of it."}, "notes": ["The force constants are from frozen waves at 8 distinct wavevectors, on a superlattice that is at least 7 Å across.", "Its magnetic state has less symmetry than its space group, as has any distortion that comes with it, which can split modes, and where it makes two kinds of one named point, the softer is listed.", "The electrons are smeared by 0.15 eV, which weakens any anomaly that comes from the Fermi surface.", "The zone's boundary is listed only where a wave doubles the cell.", "The k-points can move a metal's low modes far: in our tests a denser mesh raised one by half in one metal, and made a large imaginary one real in another.", "The dispersion's lines are in the reciprocal axes of the conventional cell, and run from Γ up to the wave that doubles the primitive cell. A point with * is interpolated, which is least sure for the lowest branches, and can make a real mode imaginary. On a superlattice under 10 Å across, a low mode with * can be off by half or more, as one was in our test of HfVGe. The moments make some equivalent directions unlike. Each line is only one of those, and its indices don't say which.", "A negative frequency is an imaginary one.", "Wavevectors q are in the reciprocal axes of the conventional cell. After ≡ comes the shortest equivalent one.", "The remaining notes are on the crystal's structure and ground state.", "r²SCAN can give a metal moments that are too large, or that the real one lacks, and can choose the wrong order."], "caution": "Some of these results are doubtful; see the notes after them.", "structure": {"cell": {"a": 3.634, "b": 12.585, "c": 12.406}, "sites": [["Ba", "4c", 0, 0.102, 0.25], ["La", "8f", 0, 0.369, 0.045], ["Fe", "4c", 0, 0.8168, 0.25], ["N", "4a", 0, 0, 0], ["N", "4c", 0, 0.3781, 0.25], ["N", "8f", 0, 0.2594, 0.6258]], "relaxed_in": "r²SCAN", "starting_structure": "a calculated one from the Alexandria database"}, "values": {"has_imaginary_modes": true, "most_imaginary_frequency_cm-1": -58, "most_imaginary_at": "Γ", "highest_frequency_cm-1": 657, "optical_frequencies_at_gamma_cm-1": [-58, 54, 61, 65, 67, 73, 77, 79, 88, 102, 115, 120, 131, 152, 154, 157, 159, 169, 180, 189, 195, 208, 237, 248, 252, 266, 274, 275, 293, 302, 313, 328, 341, 342, 372, 376, 378, 387, 430, 443, 487, 579, 592, 647, 657], "frequencies_at_zone_boundary_cm-1": {"q = (1, 0, 0) ≡ (0, 1, 0)": [-54, 46, 48, 54, 61, 72, 72, 73, 74, 79, 83, 85, 94, 117, 122, 125, 151, 156, 158, 160, 166, 180, 203, 204, 205, 239, 240, 251, 263, 274, 277, 292, 298, 314, 315, 336, 346, 348, 378, 392, 399, 440, 443, 467, 586, 597, 628, 653], "q = (1/2, 1/2, 0)": [-53, 57, 61, 73, 97, 100, 106, 111, 112, 114, 121, 125, 127, 134, 134, 144, 160, 170, 173, 184, 198, 200, 209, 222, 230, 237, 253, 265, 284, 284, 290, 292, 305, 311, 315, 318, 362, 364, 412, 421, 428, 442, 458, 484, 561, 567, 624, 631], "q = (1, 0, 1/2) ≡ (0, 1, 1/2)": [-38, -38, 53, 53, 68, 68, 76, 76, 79, 79, 90, 90, 107, 107, 124, 124, 148, 148, 158, 158, 171, 171, 202, 202, 226, 226, 245, 245, 264, 264, 284, 284, 306, 306, 335, 335, 343, 343, 378, 378, 428, 428, 455, 455, 592, 592, 642, 642], "q = (0, 0, 1/2)": [-24, -24, 36, 36, 39, 39, 68, 68, 78, 78, 85, 85, 97, 97, 130, 130, 151, 151, 156, 156, 177, 177, 193, 193, 240, 240, 244, 244, 258, 258, 284, 284, 308, 308, 341, 341, 347, 347, 377, 377, 409, 409, 470, 470, 583, 583, 653, 653], "q = (1/2, 1/2, 1/2)": [-15, -15, 70, 70, 98, 98, 110, 110, 115, 115, 119, 119, 131, 131, 141, 141, 162, 162, 181, 181, 199, 199, 218, 218, 229, 229, 262, 262, 283, 283, 292, 292, 306, 306, 318, 318, 366, 366, 421, 421, 430, 430, 467, 467, 572, 572, 624, 624]}, "dispersion_cm-1": {"(ζ, 0, 0)": {"ζ = 0": [-58, 0, 0, 0, 54, 61, 65, 67, 73, 77, 79, 88, 102, 115, 120, 131, 152, 154, 157, 159, 169, 180, 189, 195, 208, 237, 248, 252, 266, 274, 275, 293, 302, 313, 328, 341, 342, 372, 376, 378, 387, 430, 443, 487, 579, 592, 647, 657], "ζ = 1/2*": [-53, 56, 61, 73, 95, 97, 109, 110, 114, 115, 122, 123, 134, 137, 139, 143, 149, 165, 176, 186, 194, 195, 216, 217, 235, 238, 255, 266, 279, 284, 290, 292, 307, 308, 316, 317, 362, 365, 412, 421, 424, 443, 458, 484, 543, 582, 617, 637], "ζ = 1": [-54, 46, 48, 54, 61, 72, 72, 73, 74, 79, 83, 85, 94, 117, 122, 125, 151, 156, 158, 160, 166, 180, 203, 204, 205, 239, 240, 251, 263, 274, 277, 292, 298, 314, 315, 336, 346, 348, 378, 392, 399, 440, 443, 467, 586, 597, 628, 653]}, "(0, ζ, 0)": {"ζ = 0": [-58, 0, 0, 0, 54, 61, 65, 67, 73, 77, 79, 88, 102, 115, 120, 131, 152, 154, 157, 159, 169, 180, 189, 195, 208, 237, 248, 252, 266, 274, 275, 293, 302, 313, 328, 341, 342, 372, 376, 378, 387, 430, 443, 487, 579, 592, 647, 657], "ζ = 1/2*": [-54, 27, 31, 51, 63, 68, 70, 72, 77, 77, 78, 84, 95, 99, 117, 146, 154, 155, 160, 163, 166, 185, 192, 201, 208, 238, 245, 251, 263, 269, 276, 293, 302, 313, 321, 339, 344, 352, 368, 390, 402, 435, 443, 479, 581, 594, 638, 655], "ζ = 1": [-54, 46, 48, 54, 61, 72, 72, 73, 74, 79, 83, 85, 94, 117, 122, 125, 151, 156, 158, 160, 166, 180, 203, 204, 205, 239, 240, 251, 263, 274, 277, 292, 298, 314, 315, 336, 346, 348, 378, 392, 399, 440, 443, 467, 586, 597, 628, 653]}, "(0, 0, ζ)": {"ζ = 0": [-58, 0, 0, 0, 54, 61, 65, 67, 73, 77, 79, 88, 102, 115, 120, 131, 152, 154, 157, 159, 169, 180, 189, 195, 208, 237, 248, 252, 266, 274, 275, 293, 302, 313, 328, 341, 342, 372, 376, 378, 387, 430, 443, 487, 579, 592, 647, 657], "ζ = 1/4*": [-50, 15, 20, 38, 43, 50, 55, 75, 76, 78, 79, 91, 101, 102, 126, 131, 152, 153, 154, 158, 173, 179, 190, 195, 218, 239, 249, 251, 263, 264, 278, 291, 304, 311, 333, 341, 342, 361, 376, 377, 396, 421, 454, 483, 579, 588, 649, 656], "ζ = 1/2": [-24, -24, 36, 36, 39, 39, 68, 68, 78, 78, 85, 85, 97, 97, 130, 130, 151, 151, 156, 156, 177, 177, 193, 193, 240, 240, 244, 244, 258, 258, 284, 284, 308, 308, 341, 341, 347, 347, 377, 377, 409, 409, 470, 470, 583, 583, 653, 653]}}, "density_of_states": {"bin_width_cm-1": 40, "percent_of_modes": [2, 9, 13, 11, 10, 6, 7, 10, 7, 6, 5, 4, 0, 0, 4, 3, 1], "percent_imaginary": 2.5}, "mean_frequency_cm-1": null, "zero_point_energy_meV_per_atom": null, "vibrational_entropy_J_per_K_mol_atoms": null, "isochoric_heat_capacity_J_per_K_mol_atoms": null}, "ground_state": {"method": "r²SCAN", "program": "our DFT code", "energy_above_hull_meV_per_atom": 86, "magnetic_order": "antiferromagnetic"}, "notes_on_the_results": {"notes": ["The imaginary modes weren't calculated again with more k-points, although too few can make one where the bands are steep.", "There are imaginary modes at 8 of the 8 wavevectors that were calculated. The lowest calculated mode is 58i cm⁻¹ at Γ. It has 44% of its kinetic energy on Ba, 43% on N and 12% on La, and moves the atoms mostly along c. N moves furthest. So in r²SCAN the crystal would distort at 0 K, but that functional can invent such a mode in a magnetic metal. In our test it gave a stable ferromagnet (hcp Co) a mode of about 250i cm⁻¹ in two codes, where PBEsol has a real one at 266 cm⁻¹.", "The sums over the modes don't count as values, since they need every mode to be real. With every imaginary mode, which is 2.5% of all, taken as a real one of the same size, the sums over the zone give a mean frequency of 249 cm⁻¹, a zero-point energy of 46.4 meV per atom, and at 298 K an entropy of 28.2 and a heat capacity of 21.5 J/(K·mol of atoms). The lowest gap in the spectrum runs from 487 to 543 cm⁻¹.", "It's calculated as a metal, without LO–TO splitting, so if the real crystal has a gap, the top of each band of modes may be too low.", "The forces are those of its calculated antiferromagnetic order at 0 K.", "The remaining notes are on the crystal's structure and ground state.", "The ground state's bands, in r²SCAN, touch or overlap only slightly, and that functional can close a real gap."]}, "run_times": {"this_property": ["Our DFT code, r²SCAN single point, 124 runs (spin-polarised): from 37 s (32 atoms, 80 k-points) to 2.4 min (64 atoms, 40 k-points) on 16 vCPUs, summing to 2.8 h.", "phonopy, phonon spectrum and thermal properties from given force constants (16 atoms): 2 s on 4 vCPUs (Intel Xeon).", "phonopy, phonon density of states from given force constants (16 atoms): 2 s on 4 vCPUs (AMD EPYC).", "phonopy, phonon dispersion from given force constants (16 atoms): 2 s on 4 vCPUs (AMD EPYC).", "Together these used 46 vCPU-hours."]}}